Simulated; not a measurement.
{"formula": "YAgZn3", "space_group": "Cmcm", "property": "orbital make-up of the electronic states", "method": {"name": "r²SCAN, with Löwdin's projections of the states", "program": "our DFT code", "known_error": "In our tests on 61 crystals, our DFT code and VASP agreed within 0.05 eV on a centre and 1 point on a share nine times in ten, but another choice of orbitals often changes a share by 10 to 60% of itself, and typically moves a centre by 0.1 eV, or by 0.3 for an early metal's d and 0.7 for a metal's p."}, "notes": ["Our DFT code projects the states on free atoms' orbitals, made orthogonal by Löwdin's method, and our own script averages over energy, so counts and shares are approximate.", "A shell's centre is the mean energy of the middle 80% of its filled states, over all its element's atoms, and its marks are the means around their 10% and 90% points. Its count includes its share of the bonds, so a formally empty shell has one too.", "In our tests against measurement (in arXiv:1505.05245 and arXiv:2007.11150), r²SCAN put the d states of Zn and Cd 1.6 to 3.2 eV too high.", "Energies are from the Fermi level, and states are counted down to −12 eV, or −17 for Y 4d and Zn 3d. A shell may have gaps between its marks, so its centre is a mean and needn't be a level. Weight in a distant band can pull a mark far out, and the centre too.", "Densities of states are of both spins, and are converged to about 5%, except beside narrow peaks and in dips. Those at the Fermi level are averaged over about 0.1 eV, so beside a steep edge they take in its tail.", "The d shell of Y is wide enough to take in part of the neighbours' states, so its weight in the filled states and at the Fermi level can be too high."], "caution": "Some of these results are doubtful; see the notes after them.", "structure": {"cell": {"a": 6.321, "b": 10.3, "c": 5.718}, "sites": [["Y", "4c", 0, 0.2311, 0.25], ["Ag", "4c", 0, 0.9027, 0.25], ["Zn", "4c", 0, 0.659, 0.25], ["Zn", "8e", 0.2998, 0, 0]], "relaxed_in": "r²SCAN", "starting_structure": "a calculated one from the Alexandria database"}, "values": {"filled_shells": {"Y 4d": {"electrons_per_atom": 2.5, "centre_eV": -1.83, "lower_mark_eV": -6.0, "upper_mark_eV": -0.2}, "Ag 4d": {"electrons_per_atom": 9.8, "centre_eV": -5.25, "lower_mark_eV": -6.5, "upper_mark_eV": -4.5}, "Zn 3d": {"electrons_per_atom": 10.0, "centre_eV": -7.39, "lower_mark_eV": -7.9, "upper_mark_eV": -6.8}}, "states_at_the_fermi_level_per_eV_per_atom": 0.55, "mean_states_per_eV_per_atom_in_ranges_from_the_fermi_level": {"−1.5 to 0 eV": 0.48, "−0.3 to 0 eV": 0.58, "0 to 0.3 eV": 0.51, "0 to 1.5 eV": 0.39}, "shares_at_the_fermi_level_percent": {"Y 4d": 48, "Ag 4d": 2, "Zn 3d": 1, "the rest": 49}, "states_at_the_fermi_level_per_eV_per_atom_of_its_element": {"Y 4d": 1.32, "Ag 4d": 0.049, "Zn 3d": 0.009}}, "ground_state": {"method": "r²SCAN", "program": "our DFT code", "energy_above_hull_meV_per_atom": 62, "magnetic_order": "none"}, "notes_on_the_results": {"notes": ["Within 1.5 eV of the Fermi level the density of states, per eV and atom and averaged over about 0.1 eV, is highest (0.61) at −0.30 eV. It stays above half of that from −1.63 to +0.38 eV, which reaches beyond those 1.5 eV. Within 1.5 eV of the Fermi level it is lowest (0.29) at +0.50 eV.", "The rest of the states lies in shells that aren't named, such as most elements' outer s, or in no orbital, as between the atoms. At the Fermi level it is so large that the named shells are a poor description. Most metals' empty p shells aren't projected on, so their neighbours' counts and shares take in part of that weight."]}, "run_times": {"this_property": ["Our DFT code, r²SCAN single point with density of states (10 atoms, 294 k-points, 12×12×12 k-mesh for the density of states): 23 s on 16 vCPUs (AMD EPYC)."]}}